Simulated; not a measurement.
{"formula": "SrAgAu", "space_group": "Pnma", "property": "relaxed structure and formation energy", "method": {"name": "r²SCAN", "program": "dft", "known_error": "On alloys and other crystals with few anions or none in our tests, it missed measured formation enthalpies by 0.05 eV per atom and volumes by 1.5% on average. Its competing phases and elements may have used any of our builds. Put on one zero, their energies agreed within 0.13 meV per atom in nine of ten, but about one magnetic run in fifty ended in another state."}, "notes": ["A learned potential took the relaxation's first steps, and DFT finished it. No distortion of lower symmetry was looked for, except any that an order of spins or orbitals brings, so the crystal may be unstable against one.", "The values with spin–orbit coupling rest on a further run, with no atom moved. All the others leave it out.", "The hull is built from a list of measured and predicted phases of these elements, in the same method. Most of those were relaxed by a learned potential and then loosely by DFT, which in a few left the potential's cell as it was.", "In our tests the cohesive energies of 22 transition metals missed by 0.4 eV per atom on average, and a compound carries its elements' errors in proportion.", "The states at the Fermi level are averaged over about 0.1 eV.", "The formation energy is relative to fcc Sr (ferromagnetic in r²SCAN, unlike the real metal; the moments lower that metal by about 8 meV per Sr atom), fcc Ag and fcc Au."], "caution": "Some of these results are doubtful; see the notes after them.", "structure": {"cell": {"a": 7.578, "b": 4.76, "c": 8.28}, "sites": [["Sr", "4c", 0.0062, 0.25, 0.2054], ["Ag", "4c", 0.1823, 0.25, 0.5811], ["Au", "4c", 0.2854, 0.25, 0.9065]], "relaxed_in": "r²SCAN", "before_relaxation": {"source": "a guess, made by putting other elements into another crystal's structure, and relaxing or resizing it with learned potentials", "space_group": "Pnma", "cell": {"a": 7.597, "b": 4.761, "c": 8.258}, "sites": [["Sr", "4c", 0.0019, 0.25, 0.208], ["Ag", "4c", 0.1908, 0.25, 0.584], ["Au", "4c", 0.2916, 0.25, 0.9108]]}}, "values": {"formation_energy_eV_per_atom": -0.577, "energy_above_hull_meV_per_atom": 0, "cohesive_energy_eV_per_atom": 3.27, "band_gap_eV": 0.0, "states_at_fermi_level_per_eV_per_atom": 0.3, "unenhanced_sommerfeld_coefficient_mJ_per_K2_per_mol_of_atoms": 0.71, "density_g_per_cm3": 8.73, "volume_Å3_per_atom": 24.89, "magnetic_order": "none", "formation_energy_with_spin_orbit_eV_per_atom": -0.575, "band_gap_with_spin_orbit_eV": 0.0, "states_at_fermi_level_with_spin_orbit_per_eV_per_atom": 0.31, "dimensions_of_bonding": 3, "is_polar": false, "nearest_neighbours_Å": {"Ag–Au": 2.8, "Sr–Au": 3.26}, "neighbours": {"Sr": "6 Au at 3.26 to 3.62 Å, 6 Ag at 3.29 to 3.51 Å and 2 Sr at 3.86 Å", "Ag": "4 Au (2 at 2.80, 1 at 2.81 and 1 at 3.01 Å) and 6 Sr at 3.29 to 3.51 Å", "Au": "4 Ag (2 at 2.80, 1 at 2.81 and 1 at 3.01 Å) and 6 Sr at 3.26 to 3.62 Å"}, "shortest_distances_of_other_pairs_Å": {"Ag–Ag": 3.89}, "lowest_mixture_of_other_formulas": [{"formula": "Sr4Ag3Au5", "space_group": "Pm", "share_of_atoms": 0.5, "formation_energy_eV_per_atom": -0.631, "structure_is_by_analogy": true}, {"formula": "SrAg5", "space_group": "P6/mmm", "share_of_atoms": 0.25, "formation_energy_eV_per_atom": -0.181, "structure_is_from": "the Materials Project"}, {"formula": "SrAu", "space_group": "P2_1/m", "share_of_atoms": 0.25, "formation_energy_eV_per_atom": -0.822, "structure_is_from": "the Materials Project"}], "energy_above_that_mixture_meV_per_atom": -11}, "notes_on_the_results": {"notes": ["Learned potentials relaxed some other structures of this formula and put them higher, and DFT didn't calculate them, so one may still be lower. The nearest is in space group C2/m, and is estimated to lie about 10 meV per atom higher.", "The relaxed crystal is itself among the listed phases, one built by analogy with a form of SrAuIn.", "No lower state came from starting with parallel spins."]}, "run_times": {"relaxation_and_ground_state": ["The learned potential PET-MAD, first guess at the structure, which DFT may not use (12 atoms): 13 s on 4 vCPUs (AMD EPYC).", "r²SCAN single point, 4 runs (12 atoms): from 21 s (120 k-points, light settings) to 37 s (120 k-points, spin-polarised, light settings) on 4 vCPUs, summing to 1.8 min.", "r²SCAN single point (12 atoms, 320 k-points): 12 s on 16 vCPUs (AMD EPYC).", "r²SCAN relaxation, 2 runs (12 atoms): 13 s (144 k-points, 5 steps) and 19 s (320 k-points, 4 steps) on 16 vCPUs (AMD EPYC).", "r²SCAN single point with band energies (12 atoms, 160 k-points, bands at 160 k-points): 14 s on 16 vCPUs (AMD EPYC).", "r²SCAN single point with density of states (12 atoms, 72 k-points, 576-point k-mesh for the density of states): 13 s on 16 vCPUs (AMD EPYC).", "r²SCAN+SOC single point with density of states (12 atoms, 72 k-points, 576-point k-mesh for the density of states): 51 s on 16 vCPUs (AMD EPYC).", "Together these used 40 vCPU-minutes."]}}